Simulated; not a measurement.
{"series": "Wet etching by NH₂OH, by its O, with 3 further water molecules: Si–OSiH₃, with OH or CH₃ on the centre", "what_changes": "the number of CH₃ groups on the centre", "about": "These values are gathered from the members' own records, and the series may have further members that aren't given here. A pair of members is compared in the methods that have both. The methods disagree on it if two put it in opposite orders, each by more than any stated margin, and it's otherwise too close to tell if one is within that margin. Signs are counted likewise. A percentage is null where the mean size is within the margin. Agreement between methods doesn't show that they're right.", "quantities": [{"quantity": "the free-energy barrier at 25 °C, in kJ/mol, as the largest rise from the separate reactants, their complex or an intermediate", "methods_and_checks": ["Each cluster is a free molecule, whose name gives the bond that breaks after a dash, or as atoms 1 and 2 of its SMILES, and one step's rate isn't a film's etch rate. The functionals' values are def2-TZVPD single points by PySCF 2.15.1, in SMD water unless another continuum is named, on B3LYP-D4's structures, which a learned potential proposed, and with B3LYP-D4's vibrations. Any CCSD(T) is Psi4 1.11's DLPNO, with MP2's correction to the basis limit and ωB97M-V's solvation. The separate reactants are the cluster alone, and the etchant with its waters, each at 1 mol/L but for water, which is pure. Every method's barrier is along the path whose top is the lowest found by ωB97M-V, though it may start from a minimum beside that path, and every method's highest free energy is on that same path, which needn't be the lowest by the other methods. These calculations missed their check against measurements. ωB97M-V's barriers are 13 kJ/mol (17%) off on average for molecules in water, and order 49 of 53 clearly different pairs rightly, but its differences are about as far off as the measured ones are large. Against films' etch rates it's 27 kJ/mol (30%) off for Si, Ge and their compounds, and 44 (54%) too low for metals' oxides. It orders only 24 of 35 clear pairs of films rightly, and wrongly makes nitride faster than silica in dilute HF, and Ge slower than Si in H₂O₂."], "members": [{"member": "Si(OH)₃–OSiH₃", "note": "Associative.", "ωB97M-V": 86.7, "PBE0-D3(BJ)": 86.4, "r²SCAN-D4": 79.9, "LC-ωPBE-D3(BJ)": 88.5, "ωB97M-V in C-PCM": 88.2}, {"member": "Si(CH₃)(OH)₂–OSiH₃", "note": "Associative.", "ωB97M-V": 98.9, "PBE0-D3(BJ)": 95.3, "r²SCAN-D4": 86.1, "LC-ωPBE-D3(BJ)": 100.3, "ωB97M-V in C-PCM": 101.0}, {"member": "Si(CH₃)₃–OSiH₃", "note": "Associative.", "ωB97M-V": 109.8, "PBE0-D3(BJ)": 113.8, "r²SCAN-D4": 107.9, "LC-ωPBE-D3(BJ)": 110.5, "ωB97M-V in C-PCM": 131.9}], "agreement": {"margin": 4.0, "all methods": {"on_each_member's_sign": {"agree": 3, "disagree": 0}, "on_each_pair's_order": {"agree": 3, "disagree": 0}}, "PBE0-D3(BJ) against ωB97M-V": {"on_each_member's_sign": {"agree": 3, "disagree": 0}, "on_each_pair's_order": {"agree": 3, "disagree": 0}, "mean_difference": 0.0333, "mean_absolute_difference_as_percent_of_the_mean_size": 2.7, "mean_absolute_difference_in_changes_between_members_as_percent_of_their_mean_size": 32.9}, "r²SCAN-D4 against ωB97M-V": {"on_each_member's_sign": {"agree": 3, "disagree": 0}, "on_each_pair's_order": {"agree": 3, "disagree": 0}, "mean_difference": -7.17, "mean_absolute_difference_as_percent_of_the_mean_size": 7.3, "mean_absolute_difference_in_changes_between_members_as_percent_of_their_mean_size": 47.2}, "LC-ωPBE-D3(BJ) against ωB97M-V": {"on_each_member's_sign": {"agree": 3, "disagree": 0}, "on_each_pair's_order": {"agree": 3, "disagree": 0}, "mean_difference": 1.3, "mean_absolute_difference_as_percent_of_the_mean_size": 1.3, "mean_absolute_difference_in_changes_between_members_as_percent_of_their_mean_size": 4.8}, "ωB97M-V in C-PCM against ωB97M-V": {"on_each_member's_sign": {"agree": 3, "disagree": 0}, "on_each_pair's_order": {"agree": 3, "disagree": 0}, "mean_difference": 8.57, "mean_absolute_difference_as_percent_of_the_mean_size": 8.7, "mean_absolute_difference_in_changes_between_members_as_percent_of_their_mean_size": 89.2}}}, {"quantity": "the path's highest free energy above the separate reactants at 25 °C, in kJ/mol", "methods_and_checks": ["Each cluster is a free molecule, whose name gives the bond that breaks after a dash, or as atoms 1 and 2 of its SMILES, and one step's rate isn't a film's etch rate. The functionals' values are def2-TZVPD single points by PySCF 2.15.1, in SMD water unless another continuum is named, on B3LYP-D4's structures, which a learned potential proposed, and with B3LYP-D4's vibrations. Any CCSD(T) is Psi4 1.11's DLPNO, with MP2's correction to the basis limit and ωB97M-V's solvation. The separate reactants are the cluster alone, and the etchant with its waters, each at 1 mol/L but for water, which is pure. Every method's barrier is along the path whose top is the lowest found by ωB97M-V, though it may start from a minimum beside that path, and every method's highest free energy is on that same path, which needn't be the lowest by the other methods. These calculations missed their check against measurements. ωB97M-V's barriers are 13 kJ/mol (17%) off on average for molecules in water, and order 49 of 53 clearly different pairs rightly, but its differences are about as far off as the measured ones are large. Against films' etch rates it's 27 kJ/mol (30%) off for Si, Ge and their compounds, and 44 (54%) too low for metals' oxides. It orders only 24 of 35 clear pairs of films rightly, and wrongly makes nitride faster than silica in dilute HF, and Ge slower than Si in H₂O₂."], "members": [{"member": "Si(OH)₃–OSiH₃", "ωB97M-V": 86.7, "PBE0-D3(BJ)": 86.4, "r²SCAN-D4": 79.9, "LC-ωPBE-D3(BJ)": 88.5, "ωB97M-V in C-PCM": 88.2}, {"member": "Si(CH₃)(OH)₂–OSiH₃", "ωB97M-V": 98.9, "PBE0-D3(BJ)": 95.3, "r²SCAN-D4": 86.1, "LC-ωPBE-D3(BJ)": 100.3, "ωB97M-V in C-PCM": 101.0}, {"member": "Si(CH₃)₃–OSiH₃", "ωB97M-V": 109.8, "PBE0-D3(BJ)": 113.8, "r²SCAN-D4": 107.9, "LC-ωPBE-D3(BJ)": 110.5, "ωB97M-V in C-PCM": 131.9}], "agreement": {"margin": 4.0, "all methods": {"on_each_member's_sign": {"agree": 3, "disagree": 0}, "on_each_pair's_order": {"agree": 3, "disagree": 0}}, "PBE0-D3(BJ) against ωB97M-V": {"on_each_member's_sign": {"agree": 3, "disagree": 0}, "on_each_pair's_order": {"agree": 3, "disagree": 0}, "mean_difference": 0.0333, "mean_absolute_difference_as_percent_of_the_mean_size": 2.7, "mean_absolute_difference_in_changes_between_members_as_percent_of_their_mean_size": 32.9}, "r²SCAN-D4 against ωB97M-V": {"on_each_member's_sign": {"agree": 3, "disagree": 0}, "on_each_pair's_order": {"agree": 3, "disagree": 0}, "mean_difference": -7.17, "mean_absolute_difference_as_percent_of_the_mean_size": 7.3, "mean_absolute_difference_in_changes_between_members_as_percent_of_their_mean_size": 47.2}, "LC-ωPBE-D3(BJ) against ωB97M-V": {"on_each_member's_sign": {"agree": 3, "disagree": 0}, "on_each_pair's_order": {"agree": 3, "disagree": 0}, "mean_difference": 1.3, "mean_absolute_difference_as_percent_of_the_mean_size": 1.3, "mean_absolute_difference_in_changes_between_members_as_percent_of_their_mean_size": 4.8}, "ωB97M-V in C-PCM against ωB97M-V": {"on_each_member's_sign": {"agree": 3, "disagree": 0}, "on_each_pair's_order": {"agree": 3, "disagree": 0}, "mean_difference": 8.57, "mean_absolute_difference_as_percent_of_the_mean_size": 8.7, "mean_absolute_difference_in_changes_between_members_as_percent_of_their_mean_size": 89.2}}}, {"quantity": "the free energy of the whole reaction with the neutral reagent, between separate molecules with no explicit water at 25 °C, in kJ/mol", "methods_and_checks": ["Each cluster is a free molecule, whose name gives the bond that breaks after a dash, or as atoms 1 and 2 of its SMILES, and one step's rate isn't a film's etch rate. The functionals' values are def2-TZVPD single points by PySCF 2.15.1, in SMD water unless another continuum is named, on B3LYP-D4's structures, which a learned potential proposed, and with B3LYP-D4's vibrations. Any CCSD(T) is Psi4 1.11's DLPNO, with MP2's correction to the basis limit and ωB97M-V's solvation. The separate reactants are the cluster alone, and the etchant with its waters, each at 1 mol/L but for water, which is pure.", "Against eight measured equilibria, ωB97M-V's net reactions are 28 kJ/mol (109%) too favourable for the four in which HF replaces a borate's OH, and 6 (47%) off on average for the rest."], "members": [{"member": "Si(OH)₃–OSiH₃", "ωB97M-V": 18.7, "PBE0-D3(BJ)": 20.6, "r²SCAN-D4": 17.8, "LC-ωPBE-D3(BJ)": 22.3, "CCSD(T)": 19.9, "ωB97M-V in C-PCM": 22.3}, {"member": "Si(CH₃)(OH)₂–OSiH₃", "ωB97M-V": 18.1, "PBE0-D3(BJ)": 20.0, "r²SCAN-D4": 17.5, "LC-ωPBE-D3(BJ)": 21.3, "CCSD(T)": 19.3, "ωB97M-V in C-PCM": 21.9}, {"member": "Si(CH₃)₃–OSiH₃", "ωB97M-V": 17.8, "PBE0-D3(BJ)": 20.3, "r²SCAN-D4": 17.5, "LC-ωPBE-D3(BJ)": 21.6, "CCSD(T)": 18.7, "ωB97M-V in C-PCM": 21.3}], "agreement": {"margin": 4.0, "all methods": {"on_each_member's_sign": {"agree": 3, "disagree": 0}, "on_each_pair's_order": {"agree": 0, "disagree": 0, "too_close_to_tell": 3}}, "PBE0-D3(BJ) against ωB97M-V": {"on_each_member's_sign": {"agree": 3, "disagree": 0}, "on_each_pair's_order": {"agree": 0, "disagree": 0, "too_close_to_tell": 3}, "mean_difference": 2.1, "mean_absolute_difference_as_percent_of_the_mean_size": 11.5, "mean_absolute_difference_in_changes_between_members_as_percent_of_their_mean_size": null}, "r²SCAN-D4 against ωB97M-V": {"on_each_member's_sign": {"agree": 3, "disagree": 0}, "on_each_pair's_order": {"agree": 0, "disagree": 0, "too_close_to_tell": 3}, "mean_difference": -0.6, "mean_absolute_difference_as_percent_of_the_mean_size": 3.3, "mean_absolute_difference_in_changes_between_members_as_percent_of_their_mean_size": null}, "LC-ωPBE-D3(BJ) against ωB97M-V": {"on_each_member's_sign": {"agree": 3, "disagree": 0}, "on_each_pair's_order": {"agree": 0, "disagree": 0, "too_close_to_tell": 3}, "mean_difference": 3.53, "mean_absolute_difference_as_percent_of_the_mean_size": 19.4, "mean_absolute_difference_in_changes_between_members_as_percent_of_their_mean_size": null}, "CCSD(T) against ωB97M-V": {"on_each_member's_sign": {"agree": 3, "disagree": 0}, "on_each_pair's_order": {"agree": 0, "disagree": 0, "too_close_to_tell": 3}, "mean_difference": 1.1, "mean_absolute_difference_as_percent_of_the_mean_size": 6.0, "mean_absolute_difference_in_changes_between_members_as_percent_of_their_mean_size": null}, "ωB97M-V in C-PCM against ωB97M-V": {"on_each_member's_sign": {"agree": 3, "disagree": 0}, "on_each_pair's_order": {"agree": 0, "disagree": 0, "too_close_to_tell": 3}, "mean_difference": 3.63, "mean_absolute_difference_as_percent_of_the_mean_size": 20.0, "mean_absolute_difference_in_changes_between_members_as_percent_of_their_mean_size": null}}}]}